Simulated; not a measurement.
{"formula": "Co6Si2B", "space_group": "P-62m", "property": "surface energy and work function", "of": {"face": "(1 0 -1 0)", "termination": "Co, with Si at 0.17 Å beneath it as cut"}, "method": {"name": "r²SCAN on a slab", "program": "dft", "known_error": "In our r²SCAN tests on four faces of Fe and Ni, work functions were 0.25 to 1.0 eV too low, and Fe's mean surface energy matched measurement; other magnets' are untested."}, "notes": ["The slab was started in the crystal's magnetic order, and no other was tried at the face.", "The surface stress is rough: in our test on one face of a metal, it went from 0.8 to 1.9 N/m with the mesh and the thickness.", "The moments are sizes, for each element's outermost atoms, however deep those lie. Each is within a sphere whose radius is about 0.4 of its atom's shortest bond, so a change in that bond at the face changes the value by that alone.", "The cut breaks 36.2 Co–Si (2.34 to 2.39 Å) and 24.1 Co–Co (2.69 Å) bonds per nm², for the two new faces together.", "The slab is bare and stoichiometric. A learned potential (PET-OMat) chose its cut and starting positions, from which r²SCAN relaxed it. A reconstruction may have been missed, and no other thickness was tried.", "The remaining notes are on the crystal's structure and ground state.", "r²SCAN puts the magnetic metals Cr, Fe and Co too low in energy beside many of their compounds, so one that has been made can seem unstable, most of all where that element is among its competing phases.", "r²SCAN can give a metal moments that are too large, or that the real one lacks, and can choose the wrong order."], "caution": "The crystal's structure or ground state is in some doubt; see the notes after the results.", "structure": {"cell": {"a": 6.212, "c": 2.705}, "sites": [["Co", "3f", 0.244, 0, 0], ["Co", "3g", 0.6073, 0, 0.5], ["Si", "2c", "1/3", "2/3", 0], ["B", "1b", 0, 0, 0.5]], "relaxed_in": "r²SCAN", "starting_structure": "a calculated one from the Alexandria database", "slab": {"atoms": 18, "thickness_A": 10.9, "surface_cell": {"a": 2.71, "b": 6.13, "gamma": 90.0}}}, "values": {"surface_energy_J_per_m2": 2.16, "work_function_eV": 4.78, "tensile_surface_stress_averaged_over_directions_N_per_m": 2.9, "outer_atoms_move_out_from_slab_middle_A": {"Co": -0.15}, "moment_within_spheres_of_topmost_atoms_μB": {"Co": 1.69}, "their_moment_within_spheres_in_the_crystal_μB": {"Co": 1.12}}, "ground_state": {"method": "r²SCAN", "program": "dft", "energy_above_hull_meV_per_atom": 44, "magnetic_order": "antiferromagnetic"}, "notes_on_the_results": {"notes": ["The remaining notes are on the crystal's structure and ground state.", "In its magnetic order, a distortion strains the crystal by up to 1.3% and shifts atoms by up to 0.09 Å, which is averaged out in the structure that is given."]}, "run_times": {"this_property": ["The learned potential PET-OMat, first guess at the structure, which DFT may not use (18 atoms): 18 s on 4 vCPUs (AMD EPYC).", "The learned potential PET-OMat, screening and relaxations of candidate slabs, 5 runs: from 49 s to 2.4 min (both of those: at most 96 atoms, 1 face) on 16 vCPUs, summing to 7.2 min.", "r²SCAN relaxation in a fixed cell, 4 runs (spin-polarised, cell with vacuum): from 69 s (18 atoms, 84 k-points, 6 steps) to 7.8 min (72 atoms, 24 k-points, 7 steps) on 16 vCPUs (AMD EPYC), summing to 17 min.", "r²SCAN single point, 5 runs (spin-polarised): from 58 s (18 atoms, 1,080 k-points) to 6.4 min (72 atoms, 45 k-points, cell with vacuum) on 16 vCPUs (AMD EPYC), summing to 13 min.", "r²SCAN single point, 2 runs (18 atoms, spin-polarised): 5 s (1,100 k-points) and 5 s (1,080 k-points) on one H100 GPU.", "Together these used 10 vCPU-hours and 10 s of an H100.", "These runs were for 4 cuts of its faces together."]}}